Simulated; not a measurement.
{"formula": "YPdAuSn", "space_group": "F-43m", "property": "optical response and colour of a metal", "method": {"name": "r²SCAN", "program": "dft", "known_error": "In our tests on 21 metals, its reflectance near 633 nm missed the measured one by 4 percentage points in the median, but by 19 to 28 in copper, TiN and AuAl₂, and in an earlier test by 38 in VN."}, "notes": ["The spectrum is that of independent particles, without local fields or spin–orbit coupling. The free electrons' damping isn't calculated, but taken as 0.1 eV. The transitions between bands are smeared by 0.1 eV, and their lifetimes, which would smooth peaks and dips, are left out.", "A reflectance is a flat surface's at normal incidence, and the colour is that of its mirror reflection in daylight. They and ε are means over polarisations. The film is free-standing and has that mean ε, and the sunlight is AM1.5G. The sphere is far smaller than the wavelength, and a value for a range is a mean over photon energy. The dip is the lowest clear local minimum from 390 to 750 nm, and its place is only rough.", "r²SCAN puts the filled d bands of Au too high, so any transitions from them begin too low, in a true metal by some tenths of an eV.", "The lowest plasmon is taken as the first energy at which ε₁ rises through zero with an ε₂ under 2, or under 5 if that zero is sharp. The strongest peak of energy loss can lie far higher. Over 8 eV ε₁ often grazes zero, so the plasmon can be many eV wide, and another zero could have counted. Its energy hasn't been tested against measurement."], "structure": {"cell": {"a": 6.867}, "sites": [["Y", "4a", 0, 0, 0], ["Pd", "4c", 0.25, 0.25, 0.25], ["Au", "4d", 0.75, 0.75, 0.75], ["Sn", "4b", 0.5, 0.5, 0.5]], "relaxed_in": "r²SCAN", "starting_structure": "a calculated one from the Alexandria database"}, "values": {"unscreened_plasma_energy_of_free_electrons_eV": 5.37, "lowest_plasmon_eV": 12.48, "interband_onset_eV": null, "reflectance_percent": {"450 nm": 39, "550 nm": 56, "633 nm": 75, "650 nm": 77}, "permittivity_at_633_nm": {"ε1": -13, "ε2": 8.9}, "dip_in_reflectance": {"wavelength_nm": 400, "reflectance_percent": 32}, "interband_ε2": {"0.5 eV": 34, "0.75 eV": 44, "1 eV": 32, "1.25 eV": 36, "1.5 eV": 36, "2 eV": 8.1, "3 eV": 6.8, "5 eV": 9.2}, "plasmonic_quality_−ε1/ε2_at_633_nm": 1.4, "colour_CIELAB": {"L*": 81, "a*": 8, "b*": 20, "C*": 21}, "sunlight_absorbed_by_an_opaque_piece_percent": 36, "daylight_through_a_10_nm_film_percent": 44, "absorption_of_a_small_sphere_in_water_um2_per_um3": {"400 to 700 nm": 27, "700 to 1350 nm": 3.7}, "mean_interband_ε2_from_800_to_2500_nm": 38}, "ground_state": {"method": "r²SCAN", "program": "dft", "energy_above_hull_meV_per_atom": 83, "magnetic_order": "none"}, "notes_on_the_results": {"notes": ["The mean ε₁ first rises through zero at 2.83 eV, but with an ε₂ of 6.6 that is too damped to count as a plasmon. The lowest zero that is sharp, or has little loss, is the plasmon at 12.48 eV.", "Up to 8 eV, the mean ε₂ of the transitions between bands has local peaks of 51 at 0.7 eV and 12 at 4.4 eV. It is already over 1 at 0.3 eV, the lowest energy that is looked at, so no onset is given. A clear window, in which it stays under 1 just above the plasmon, is looked for only where the plasmon lies under 5 eV.", "Between 0.5 and 5 eV, a small sphere of it in water absorbs with its most prominent peak at 2.73 eV, where its cross-section for each volume is 38 μm² per μm³ and ε is −1.1 + 6.9i. By 5 eV that cross-section has risen further, to 54. The sphere's plasmon needs ε₁ near −3.5 and a small ε₂."]}, "run_times": {"this_property": ["r²SCAN single point with independent-particle optics (4 atoms, 9×9×9 k-mesh, 66 bands, k·p interpolation between the k-points): 31 s on 4 vCPUs (AMD EPYC)."]}}